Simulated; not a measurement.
{"formula": "Ca2MnAs2", "space_group": "Cmc2_1", "property": "spontaneous polarisation and its reversal", "method": {"name": "r²SCAN, by the Berry phase along a path from a relaxed non-polar structure, at 0 K", "program": "The DFT code, with our own scripts for that structure, the path, the branch and the barrier", "known_error": "In our tests on 22 ferroelectric phases, the polarisation at 0 K was typically 28% from the one measured at finite temperature and usually too high, by half or more in all five with barriers under 5 meV per atom. At worst it was 6.6 times the measured one in SrBi₂Ta₂O₉ and 3.5 times in Sn₂P₂S₆, or 1.9 and 2.3 times other published values, which we took up only after seeing those misses. No measurement tests the barrier or the field."}, "notes": ["The polarisation is the change from the reference, a non-polar structure halfway to the reversed crystal, on the one branch that the Berry phase follows over 7 points of a path from there to the crystal, which are interpolated and not relaxed. It is the charge that this route carries, and one that moves other atoms, or turns whole molecules, can give another size or the opposite sign.", "The reference was relaxed with its symmetry held, and is given with its own axes, origin and order of sites.", "The shifts of the crystal's sites run from the reference to the crystal, and are measured from the mean of the As atoms.", "The reference is the top of the path. Another route could be easier.", "The ideal field comes from the path's steepest slope of the energy against the polarisation, with the whole crystal turning over at once. Real crystals switch at far lower fields, by moving the walls between domains, if they don't break down first.", "Of six far references that were found, DFT was given only the two that a learned potential, PET-OMat, chose after relaxing each itself. No value here is the potential's.", "References were sought only in the cell of the crystal's magnetic order. An antipolar order that needs a larger cell wasn't tried, and could lie far lower, even below the crystal.", "The remaining notes are on the crystal's structure and ground state.", "r²SCAN can choose the wrong magnetic order, or give one to a crystal that really has none."], "caution": "Some of these results are doubtful; see the notes after them.", "structure": {"cell": {"a": 4.225, "b": 15.911, "c": 7.267}, "sites": [["Ca", "4a", 0, 0.0343, 0], ["Ca", "4a", 0, 0.2038, 0.3388], ["Mn", "4a", 0, 0.4058, 0.1506], ["As", "4a", 0, 0.1717, 0.7393], ["As", "4a", 0, 0.4387, 0.7953]], "relaxed_in": "r²SCAN", "starting_structure": "a calculated one from the Alexandria database"}, "values": {"spontaneous_polarisation_μC_per_cm2": 12.3, "switching_barrier_upper_bound_meV_per_atom": 89.7, "polar_well_depth_upper_bound_meV_per_atom": 89.7, "ideal_switching_field_upper_bound_MV_per_cm": 112, "its_components_along_the_axes_μC_per_cm2": {"c": -12.3}, "quanta_between_branches_μC_per_cm2": {"c": 47.7}, "shifts_along_the_polarisation_Å": {"Ca1": 0.13, "Ca2": -0.52, "Mn": 0.85, "As1": 0.2, "As2": -0.2}, "reference_band_gap_eV": 0.23, "reference_energy_above_the_crystal_meV_per_atom": 89.7, "reference_structure": {"space_group": "Cmcm", "cell": {"a": 4.379, "b": 16.2, "c": 6.751}, "sites": [["Ca", "4a", 0, 0, 0], ["Ca", "4c", 0, 0.1981, 0.25], ["Mn", "4c", 0, 0.4035, 0.25], ["As", "4c", 0, 0.5649, 0.25], ["As", "4c", 0, 0.8303, 0.25]]}}, "ground_state": {"method": "r²SCAN", "program": "dft", "energy_above_hull_meV_per_atom": 0, "magnetic_order": "antiferromagnetic"}, "notes_on_the_results": {"notes": ["The path has a gap at every point that was calculated.", "The search went on to far references, which take a large shear, or a shift of over 1.2 Å for some atom or 0.56 Å as a root mean square. Their paths' values are printed only for comparison, since a real crystal may well not switch by so long a route.", "A far one, in space group C222_1, lies 170 meV per atom above the crystal. Its unrelaxed path's barrier is 170 meV per atom, and it carries 35.3 μC/cm².", "A far one, in space group Pmma, lies 129 meV per atom above the crystal. Its unrelaxed path's barrier is 180 meV per atom, and it carries 60.0 μC/cm².", "The remaining notes are on the crystal's structure and ground state.", "Without a U, the gap in r²SCAN of a compound with moments on an open d shell can be several times too narrow."]}, "run_times": {"this_property": ["r²SCAN relaxation, 6 runs (20 atoms, spin-polarised): from 10 s (48 k-points, 2 steps) to 69 s (24 k-points, 8 steps) on 16 vCPUs, summing to 3.0 min.", "r²SCAN single point, 3 runs (20 atoms, 90 k-points, spin-polarised): 26 to 38 s each on 16 vCPUs, summing to 93 s.", "r²SCAN single point with band energies, 6 runs (20 atoms, 90 k-points, spin-polarised): from 18 s (bands at 15 k-points) to 60 s (bands at 10 k-points) on 16 vCPUs, summing to 4.4 min.", "r²SCAN single point with Berry-phase polarisation, 25 runs (20 atoms, 36 k-points, spin-polarised): 10 to 55 s each on 16 vCPUs, summing to 8.5 min.", "r²SCAN single point with Berry-phase polarisation, 2 runs (20 atoms, 36 k-points, spin-polarised): 35 to 50 s each on 4 vCPUs (Intel Xeon).", "The learned potential PET-OMat, screening of polarisation-switching paths (20 atoms, 6 paths): 27 s on 4 vCPUs (AMD EPYC).", "Together these used 4.8 vCPU-hours."]}}